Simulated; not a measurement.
{"formula": "Mg2NbPd3", "space_group": "P4/mmm", "property": "plasma frequency and Fermi velocity", "method": {"name": "r²SCAN", "program": "The DFT code and BoltzTraP2 26.3.1", "known_error": "In our tests on 28 metals, its plasma frequencies missed the measured ones by 13% in the median and were mostly too high, most of all in the magnets Fe and FeSn, at 1.7 and 2.6 times the measured."}, "notes": ["BoltzTraP2 interpolated the bands from 1309 irreducible k-points. The sums over the Fermi surface are at 300 K, without spin–orbit coupling. The plasma frequency is Drude's, unscreened. All electrons are taken to have one mean free path λ, which isn't calculated. Correlations that make electrons heavier are left out."], "structure": {"cell": {"a": 2.934, "c": 10.976}, "sites": [["Mg", "2g", 0, 0, 0.3386], ["Nb", "1a", 0, 0, 0], ["Pd", "1d", 0.5, 0.5, 0.5], ["Pd", "2h", 0.5, 0.5, 0.1756]], "relaxed_in": "r²SCAN", "starting_structure": "a calculated one from the Alexandria database"}, "values": {"plasma_frequency_eV": 5.04, "rms_fermi_velocity_1e5_m_per_s": 6.27, "resistivity_times_mean_free_path_1e-16_ohm_m2": 12.9, "lowest_plasma_frequency_eV": 4.91, "highest_plasma_frequency_eV": 5.28, "resistivity_times_mean_free_path_along_best_axis_1e-16_ohm_m2": 12.8, "resistivity_times_mean_free_path_along_worst_axis_1e-16_ohm_m2": 13.0}, "ground_state": {"method": "r²SCAN", "program": "dft", "energy_above_hull_meV_per_atom": 36, "magnetic_order": "none"}, "notes_on_the_results": {"notes": ["The plasma frequency is 4.91 eV in the ab plane and 5.28 along c, with a root mean square of 5.04. On their own k-mesh, these sums have 0.39 states per eV and atom at the Fermi level.", "The resistivity times λ is 13.0 × 10⁻¹⁶ Ω m² in the ab plane and 12.8 along c, with a harmonic mean of 12.9."]}, "run_times": {"this_property": ["r²SCAN single point with band energies, 5 runs (6 atoms, 484 k-points): from 13 s (bands at 84 k-points) to 20 s (bands at 320 k-points) on 4 vCPUs (AMD EPYC), summing to 86 s.", "r²SCAN single point with band energies, 2 runs (6 atoms, 484 k-points): 7 s (bands at 510 k-points) and 13 s (bands at 1,309 k-points) on 16 vCPUs (AMD EPYC).", "BoltzTraP2, band interpolation and Boltzmann transport, 4 runs (6 atoms): from 9 s (6 bands, 207 irreducible k-points) to 21 s (6 bands, 1,309 irreducible k-points) on 4 vCPUs (AMD EPYC), summing to 50 s.", "Together these used 14 vCPU-minutes."]}}